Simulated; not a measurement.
{"formula": "EuLu2Se4", "space_group": "Pnma", "property": "relaxed structure and formation energy", "method": {"name": "r²SCAN+rVV10", "program": "dft"}, "notes": ["A learned potential took the relaxation's first steps, and DFT finished it. No distortion of lower symmetry was looked for, except any that an order of spins or orbitals brings, so the crystal may be unstable against one.", "The hull is built from a list of measured and predicted phases of these elements, in the same method. Most of those were relaxed by a learned potential and then loosely by DFT, which in a few left the potential's cell as it was.", "A label such as Lu1 counts that element's sites, in the structure's order.", "r²SCAN can make the volume of a compound of divalent Eu 5% too small.", "r²SCAN+rVV10 can choose the wrong magnetic order, or give one to a crystal that really has none."], "caution": "Some of these results are doubtful; see the notes after them.", "values": {"formation_energy_eV_per_atom": -2.197, "energy_above_hull_meV_per_atom": 0, "cohesive_energy_eV_per_atom": 5.39, "band_gap_eV": 0.19, "gap_is_direct": true, "least_direct_gap_eV": 0.19, "density_g_per_cm3": 7.53, "volume_Å3_per_atom": 25.78, "magnetic_order": "antiferromagnetic", "kind_of_order_is_decided_in_this_method": false, "net_moment_μB_per_formula_unit": 0.0, "dimensions_of_bonding": 3, "is_polar": false, "nearest_neighbours_Å": {"Lu–Se": 2.74, "Eu–Se": 3.12}, "neighbours": {"Eu": "8 Se at 3.12 to 3.38 Å", "Lu1 and Lu2": "6 Se at 2.74 to 2.82 Å [LuSe₆ octahedron, angles 84 to 102°]", "Se1 and Se3": "3 Lu at 2.77 to 2.81 Å and 2 Eu at 3.12 to 3.16 Å", "Se2": "3 Lu at 2.82 Å and 2 Eu at 3.14 Å", "Se4": "3 Lu (2 at 2.74 and 1 at 2.76 Å) and 2 Eu at 3.33 and 3.38 Å"}, "shortest_distances_of_other_pairs_Å": {"Eu–Lu": 3.92}, "lowest_mixture_of_other_formulas": [{"formula": "Lu2Se3", "space_group": "Fddd", "share_of_atoms": 0.714, "formation_energy_eV_per_atom": -2.095, "structure_is_from": "the Materials Project"}, {"formula": "EuSe", "space_group": "Fm-3m", "share_of_atoms": 0.286, "formation_energy_eV_per_atom": -2.353, "structure_is_from": "the Materials Project"}], "energy_above_that_mixture_meV_per_atom": -28}, "measured": ["Measured: band gap 1.7 eV (optical).", "Measured: density 7.17 g/cm³ (CaFe2O4 type, X-ray density)."], "structure": {"cell": {"a": 12.312, "b": 4.025, "c": 14.564}, "sites": [["Eu", "4c", 0.2398, 0.25, 0.1667], ["Lu", "4c", 0.0601, 0.25, 0.3889], ["Lu", "4c", 0.0844, 0.25, 0.9033], ["Se", "4c", 0.093, 0.25, 0.5768], ["Se", "4c", 0.2957, 0.25, 0.8296], ["Se", "4c", 0.3708, 0.25, 0.5321], ["Se", "4c", 0.4712, 0.25, 0.2847]], "relaxed_in": "r²SCAN+rVV10", "before_relaxation": {"source": "a calculated one from the Materials Project", "space_group": "Pnma", "cell": {"a": 12.372, "b": 4.042, "c": 14.615}, "sites": [["Eu", "4c", 0.24, 0.25, 0.1662], ["Lu", "4c", 0.0603, 0.25, 0.3885], ["Lu", "4c", 0.0837, 0.25, 0.9028], ["Se", "4c", 0.0913, 0.25, 0.5762], ["Se", "4c", 0.2954, 0.25, 0.8305], ["Se", "4c", 0.3717, 0.25, 0.5311], ["Se", "4c", 0.4719, 0.25, 0.2851]]}}, "notes_on_the_results": {"notes": ["The lowest orders that were compared lie within 1 meV per magnetic atom of each other, so in this method the crystal would order only below about 10 K, if at all, unless other pairs of spins couple more strongly.", "Through its 8 Se, Eu shares faces with 2 Eu and 2 Lu, edges with 5 Lu, and corners with 2 Eu and 8 Lu. Through its 6 Se, Lu1 shares faces with 2 Eu, edges with 4 Lu, and corners with 6 Eu and 4 Lu (Lu–Se–Lu 118 to 133°). Through its 6 Se, Lu2 shares edges with 5 Eu and 4 Lu, and corners with 2 Eu and 4 Lu (Lu–Se–Lu 118 to 133°).", "The formation energy is relative to distorted bcc Eu (antiferromagnetic in r²SCAN+rVV10), hcp Lu (ferromagnetic in r²SCAN+rVV10, unlike the real metal; the moments lower that metal by about 25 meV per Lu atom) and trigonal Se.", "Learned potentials relaxed some other structures of this formula and put them higher, and DFT didn't calculate them. The nearest is in space group I4_1/amd, and is estimated to lie about 95 meV per atom higher.", "The relaxed crystal is itself among the listed phases, one from the Materials Project, and the Materials Project or the COD lists a sample in its space group.", "The magnetic order is undecided, since the lowest states are too close to rank with confidence.", "The band gap is direct, at Γ. r²SCAN puts europium's filled 4f states too high, so the real gap may be much wider than r²SCAN's."], "on_the_method": {"known_error": "On compounds with a large volume per atom in our tests, it missed measured formation enthalpies by 0.06 eV per atom and volumes by 1.7% on average. Its competing phases and elements may have used any of our builds. Put on one zero, their energies agreed within 0.13 meV per atom in nine of ten, but about one magnetic run in fifty ended in another state."}}, "run_times": {"relaxation_and_ground_state": ["The learned potential PET-OMat, first guess at the structure, which DFT may not use (28 atoms): 13 s on 4 vCPUs (AMD EPYC).", "r²SCAN+rVV10 single point, 17 runs (spin-polarised): from 18 s (28 atoms, 24 k-points, light settings) to 1.8 min (56 atoms, 12 k-points, light settings) on 16 vCPUs, summing to 14 min.", "r²SCAN+rVV10 relaxation (28 atoms, 24 k-points, spin-polarised, 4 steps): 30 s on 16 vCPUs (AMD EPYC).", "r²SCAN+rVV10 single point with band energies, 2 runs (28 atoms, 81 k-points, spin-polarised): 62 s (bands at 4 k-points) and 2.4 min (bands at 74 k-points) on 16 vCPUs (AMD EPYC).", "Together these used 4.7 vCPU-hours."]}}